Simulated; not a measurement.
{"formula": "SrZnBiF", "space_group": "P4/nmm", "property": "elastic stiffness", "method": {"name": "r²SCAN, from the stresses under strains of about 1% with the atoms relaxed, at 0 K", "program": "dft", "known_error": "In our tests of r²SCAN on semiconductors and insulators without moments, the bulk modulus was typically 6% from the measured one (167 crystals), and the shear modulus 4%, mostly too high (57)."}, "notes": ["The constants are the independent ones, in Voigt's notation, with x along a and y in the plane of a and b.", "The values leave out spin–orbit coupling.", "The remaining notes are on the crystal's structure and ground state.", "Without spin–orbit coupling, the gap in r²SCAN of a compound of Pb, Bi or Po can be far wider than the real one, as it is in PbTe and Bi₂Te₃.", "With spin–orbit coupling a gap in r²SCAN is usually too narrow, so it needn't be nearer the real one than the gap without."], "values": {"bulk_modulus_GPa": null, "shear_modulus_GPa": null, "young_modulus_GPa": null, "poisson_ratio": null, "elastically_stable": false, "elastic_constants_GPa": {"C11": 104, "C12": 17.2, "C13": 31.9, "C33": 57.7, "C44": -2.9, "C66": 14.3}, "density_g_per_cm3": 6.94}, "structure": {"origin_choice": 2, "cell": {"a": 4.367, "c": 9.564}, "sites": [["Sr", "2c", 0.25, 0.25, 0.3663], ["Zn", "2a", 0.75, 0.25, 0], ["Bi", "2c", 0.25, 0.25, 0.8165], ["F", "2b", 0.75, 0.25, 0.5]], "relaxed_in": "r²SCAN", "starting_structure": "a calculated one from the Alexandria database"}, "ground_state": {"method": "r²SCAN", "program": "dft", "energy_above_hull_meV_per_atom": 14, "magnetic_order": "none"}, "notes_on_the_results": {"notes": ["The crystal is mechanically unstable, and has no moduli: the strain ε₄ lowers its energy."]}, "run_times": {"this_property": ["r²SCAN relaxation in a fixed cell for the elastic constants, 5 runs (8 atoms, 1,792 k-points): from 15 s (1 step) to 3.2 min (6 steps) on 16 vCPUs (AMD EPYC), summing to 7.7 min.", "r²SCAN single point for the elastic constants (8 atoms, 1,792 k-points): 10 s on 16 vCPUs (AMD EPYC).", "Together these used 2.1 vCPU-hours."]}}